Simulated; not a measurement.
{"formula": "Ba2In3Bi5", "space_group": "Ibam", "property": "relaxed structure and formation energy", "method": {"name": "r²SCAN+rVV10", "program": "dft"}, "notes": ["The hull is built from a list of measured and predicted phases of these elements, in the same method. Most of those were relaxed by a learned potential and then loosely by DFT, which in a few left the potential's cell as it was.", "Without spin–orbit coupling, which lowers free atoms of Tl, Pb, Bi and Po, the cohesive energy is too high.", "The states at the Fermi level are averaged over about 0.1 eV.", "A label such as In1 counts that element's sites, in the structure's order.", "The formation energy is relative to bcc Ba, fcc In and rhombohedral Bi.", "Our list of phases has no other structure of this formula, so none was compared."], "structure": {"cell": {"a": 10.471, "b": 15.329, "c": 8.837}, "sites": [["Ba", "8j", 0.247, 0.1353, 0], ["In", "4a", 0, 0, 0.25], ["In", "8j", 0.1126, 0.3821, 0], ["Bi", "4b", 0.5, 0, 0.25], ["Bi", "8g", 0, 0.2723, 0.25], ["Bi", "8j", 0.1091, 0.8866, 0]], "relaxed_in": "r²SCAN+rVV10", "before_relaxation": {"source": "a calculated one from the Alexandria database", "space_group": "Ibam", "cell": {"a": 10.884, "b": 14.674, "c": 9.27}, "sites": [["Ba", "8j", 0.2497, 0.1309, 0], ["In", "4a", 0, 0, 0.25], ["In", "8j", 0.1064, 0.3771, 0], ["Bi", "4b", 0.5, 0, 0.25], ["Bi", "8g", 0, 0.2555, 0.25], ["Bi", "8j", 0.116, 0.8826, 0]]}}, "values": {"formation_energy_eV_per_atom": -0.433, "energy_above_hull_meV_per_atom": 93, "cohesive_energy_eV_per_atom": 2.95, "band_gap_eV": 0.0, "states_at_fermi_level_per_eV_per_atom": 0.34, "unenhanced_sommerfeld_coefficient_mJ_per_K2_per_mol_of_atoms": 0.8, "density_g_per_cm3": 7.79, "volume_Å3_per_atom": 35.46, "magnetic_order": "none", "formation_energy_with_spin_orbit_eV_per_atom": -0.43, "band_gap_with_spin_orbit_eV": 0.0, "states_at_fermi_level_with_spin_orbit_per_eV_per_atom": 0.31, "dimensions_of_bonding": 3, "is_polar": false, "nearest_neighbours_Å": {"In–Bi": 2.91, "Ba–Bi": 3.73}, "neighbours": {"Ba": "9 Bi at 3.73 to 4.14 Å and 5 In at 3.84 to 4.15 Å [2 more Bi at 4.66 Å]", "In1": "4 Bi at 3.03 Å and 4 Ba at 3.98 Å", "In2": "5 Bi (1 at 2.91, 2 at 3.02 and 2 at 3.09 Å) and 3 Ba (1 at 3.84, 1 at 4.04 and 1 at 4.15 Å)", "Bi1": "4 In at 3.09 Å, 2 Bi at 3.49 Å and 4 Ba at 4.03 Å", "Bi2": "2 In at 3.02 Å (112° apart), 3 Bi (2 at 3.48 and 1 at 3.49 Å) and 4 Ba (2 at 3.73 and 2 at 4.00 Å)", "Bi3": "3 In (1 at 2.91 and 2 at 3.03 Å), 2 Bi at 3.48 Å and 3 Ba (1 at 3.74, 1 at 4.08 and 1 at 4.14 Å) [2 more Ba at 4.66 Å]"}, "lowest_mixture_of_other_formulas": [{"formula": "BaIn2Bi2", "space_group": "P2_1/m", "share_of_atoms": 0.75, "formation_energy_eV_per_atom": -0.538, "structure_is_by_analogy": true}, {"formula": "BaBi2", "space_group": "P2_1/m", "share_of_atoms": 0.15, "formation_energy_eV_per_atom": -0.817, "structure_is_by_analogy": true}, {"formula": "Bi", "share_of_atoms": 0.1}], "energy_above_that_mixture_meV_per_atom": 93}, "notes_on_the_results": {"notes": ["DFT reaches this structure both by itself and after a learned potential has taken the relaxation's first steps. No distortion of lower symmetry was looked for, except any that an order of spins or orbitals brings, so the crystal may be unstable against one.", "The values with spin–orbit coupling rest on a further run, with no atom moved. All the others leave it out. The coupling's change in the states at the Fermi level is only rough, above all near a band's edge, since its tetrahedra aren't corrected for the bands' curvature. The states vary steeply with energy near the Fermi level, so their average can be far from the density at that level itself.", "No moments survive from a start with parallel spins."], "on_the_method": {"known_error": "On compounds with a large volume per atom in our tests, it missed measured formation enthalpies by 0.06 eV per atom and volumes by 1.7% on average. Its competing phases and elements may have used any of our builds. Put on one zero, their energies agreed within 0.13 meV per atom in nine of ten, but about one magnetic run in fifty ended in another state."}}, "run_times": {"relaxation_and_ground_state": ["The learned potential PET-MAD, first guess at the structure, which DFT may not use (20 atoms): 10 s on 4 vCPUs (Intel Xeon).", "r²SCAN+rVV10 single point, 2 runs (20 atoms, 16 k-points, spin-polarised): 27 to 41 s each on 4 vCPUs.", "r²SCAN+rVV10 single point, 2 runs (20 atoms, 48 k-points, light settings): 12 s and 19 s (spin-polarised) on 16 vCPUs (Intel Xeon).", "r²SCAN+rVV10 relaxation, 3 runs (20 atoms): from 20 s (3×3×3 k-mesh, 9 steps) to 64 s (144 k-points, 5 steps) on 16 vCPUs, summing to 1.8 min.", "r²SCAN+rVV10 single point with band energies (20 atoms, 72 k-points, bands at 72 k-points): 19 s on 16 vCPUs (AMD EPYC).", "r²SCAN+rVV10 single point with density of states (20 atoms, 36 k-points, 288-point k-mesh for the density of states): 14 s on 16 vCPUs (AMD EPYC).", "r²SCAN+rVV10+SOC single point with density of states (20 atoms, 36 k-points, 288-point k-mesh for the density of states): 2.7 min on 16 vCPUs (Intel Xeon).", "Together these used 94 vCPU-minutes."]}}